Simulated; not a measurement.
{"formula": "Rb2MgH3F", "space_group": "Immm", "property": "orbital make-up of the electronic states", "method": {"name": "r²SCAN, with Löwdin's projections of the states", "program": "our DFT code", "known_error": "In our tests on 61 crystals, our DFT code and VASP agreed within 0.05 eV on a centre and 1 point on a share nine times in ten, but another choice of orbitals often changes a share by 10 to 60% of itself, and typically moves a centre by 0.1 eV, or by 0.3 for an early metal's d and 0.7 for a metal's p."}, "notes": ["Our DFT code projects the states on free atoms' orbitals, made orthogonal by Löwdin's method, and our own script averages over energy, so counts and shares are approximate.", "A shell's centre is the mean energy of the middle 80% of its filled states, over all its element's atoms, and its marks are the means around their 10% and 90% points. Its count includes its share of the bonds, so a formally empty shell has one too.", "What a shell has below the lowest energy that is counted, as in the 2s bands of N, O and F, is left out, so its count can be short.", "Energies are from the valence-band top, and states are counted down to −12 eV, or −17 for Rb 4p. A shell may have gaps between its marks, so its centre is a mean and needn't be a level. Weight in a distant band can pull a mark far out, and the centre too.", "The shares of the highest filled and the lowest empty state are means over any states that are degenerate with them. Those within 0.3 eV can differ, since a flatter band nearby can outweigh that state.", "These states are calculated without spin–orbit coupling, which would split Rb 4p.", "The remaining notes are on the crystal's structure and ground state.", "The gap in r²SCAN is typically 20 to 30% too narrow, by our tests."], "caution": "Some of these results are doubtful; see the notes after them.", "structure": {"cell": {"a": 4.127, "b": 4.145, "c": 14.068}, "sites": [["Rb", "4i", 0, 0, 0.3563], ["Mg", "2a", 0, 0, 0], ["H", "2b", 0, 0.5, 0.5], ["H", "4i", 0, 0, 0.1408], ["F", "2d", 0.5, 0, 0.5]], "relaxed_in": "r²SCAN", "starting_structure": "a calculated one from the Alexandria database"}, "values": {"filled_shells": {"Rb 4p": {"electrons_per_atom": 6.0, "centre_eV": -10.18, "lower_mark_eV": -10.4, "upper_mark_eV": -10.0}, "H 1s": {"electrons_per_atom": 1.7, "centre_eV": -1.08, "lower_mark_eV": -2.6, "upper_mark_eV": -0.3}, "F 2p": {"electrons_per_atom": 5.9, "centre_eV": -4.46, "lower_mark_eV": -5.4, "upper_mark_eV": -3.8}}, "shares_within_0.3_eV_of_the_valence_band_top_percent": {"H 1s": 91, "the rest": 9}, "shares_within_0.3_eV_of_the_conduction_band_bottom_percent": {"H 1s": 3, "the rest": 97}, "shares_of_the_highest_filled_state_percent": {"H 1s": 92, "the rest": 8}, "shares_of_the_lowest_empty_state_percent": {"H 1s": 1, "the rest": 99}}, "ground_state": {"method": "r²SCAN", "program": "our DFT code", "energy_above_hull_meV_per_atom": 12, "magnetic_order": "none"}, "notes_on_the_results": {"notes": ["The highest energy at which Rb 4p holds most of the states is −9.94 eV, and the next band begins 4.30 eV above that.", "The rest of the states lies in shells that aren't named, such as most elements' outer s, or in no orbital, as between the atoms. At the conduction-band bottom it is so large that the named shells are a poor description. Most metals' empty p shells aren't projected on, so their neighbours' counts and shares take in part of that weight."]}, "run_times": {"this_property": ["Our DFT code, r²SCAN single point with density of states (7 atoms, 7×7×7 k-mesh, 14×14×14 k-mesh for the density of states): 5 s on 16 vCPUs (AMD EPYC)."]}}